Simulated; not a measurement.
{"formula": "C19H11F3FeO4", "space_group": "P-1", "property": "electric field gradients and quadrupole couplings", "method": {"name": "r²SCAN+rVV10", "program": "dft", "known_error": "In our tests on 74 crystals, 83 quadrupole couplings of various elements lay typically 10% from the measured ones, and within 25% four times in five, though small ones can be far off."}, "notes": ["The gradients are for atoms at rest. Vzz is the tensor's principal value of largest size. A coupling is the size of eQVzz/h, for the isotope's tabulated quadrupole moment Q (Stone, IAEA, INDC(NDS)-0833, 2021). A site's number counts its element's sites in the structure's order.", "Our tests had no ²H. Where water or a CH₃, NH₃ or NH₄ group turns, a measured coupling is an average, and can be far smaller.", "The remaining notes are on the crystal's structure and ground state.", "In a crystal of molecules, the gap in r²SCAN+rVV10 was typically 35 to 45% narrower than by G₀W₀ in our tests."], "caution": "Some of these results are doubtful; see the notes after them.", "structure": {"cell": {"a": 7.962, "b": 9.284, "c": 11.985, "alpha": 110.52, "beta": 92.76, "gamma": 101.28}, "sites": [["Fe", "2i", 0.239, 0.0607, 0.2001], ["H", "2i", 0.0342, 0.828, 0.2645], ["H", "2i", 0.0261, 0.8712, 0.0193], ["H", "2i", 0.0641, 0.6681, 0.6628], ["H", "2i", 0.1535, 0.1111, 0.6128], ["H", "2i", 0.1632, 0.6451, 0.2036], ["H", "2i", 0.1687, 0.7151, 0.8685], ["H", "2i", 0.2286, 0.5629, 0.4944], ["H", "2i", 0.2811, 0.4113, 0.1194], ["H", "2i", 0.3162, 1.0073, 0.4463], ["H", "2i", 0.3597, 0.7341, 0.3876], ["H", "2i", 0.3482, 0.3263, 0.9088], ["C", "2i", 0.0175, 0.961, 0.7584], ["C", "2i", 0.0313, 0.8909, 0.2039], ["C", "2i", 0.0863, 0.8392, 0.0877], ["C", "2i", 0.0974, 0.8959, 0.649], ["C", "2i", 0.1183, 0.7408, 0.6139], ["C", "2i", 0.1577, 0.6983, 0.0421], ["C", "2i", 0.1658, 0.99, 0.5858], ["C", "2i", 0.191, 0.6106, 0.1115], ["C", "2i", 0.1944, 0.6486, 0.9235], ["C", "2i", 0.2101, 0.682, 0.5192], ["C", "2i", 0.2584, 0.9312, 0.4916], ["C", "2i", 0.2578, 0.4778, 0.0639], ["C", "2i", 0.2624, 0.5159, 0.8768], ["C", "2i", 0.2823, 0.7779, 0.4587], ["C", "2i", 0.2944, 0.4289, 0.946], ["C", "2i", 0.3117, 0.2307, 0.3355], ["C", "2i", 0.2977, 0.4673, 0.7492], ["C", "2i", 0.3366, 0.1037, 0.0817], ["C", "2i", 0.4015, 0.9737, 0.2321], ["O", "2i", 0.014, 0.1174, 0.1707], ["O", "2i", 0.3601, 0.3344, 0.4247], ["O", "2i", 0.3973, 0.1289, 0.0038], ["O", "2i", 0.5037, 0.9099, 0.2492], ["F", "2i", 0.1495, 0.4041, 0.6708], ["F", "2i", 0.3816, 0.5908, 0.7237], ["F", "2i", 0.3933, 0.3583, 0.7203]], "relaxed_in": "r²SCAN+rVV10", "starting_structure": "a measured one from the Crystallography Open Database"}, "values": {"sites": {"Fe": {"Vzz_1e21_V_per_m2": 10.4, "asymmetry": 0.77}, "H1": {"Vzz_1e21_V_per_m2": 2.87, "asymmetry": 0.07, "isotope": "2H", "quadrupole_coupling_size_MHz": 0.198, "highest_NQR_line_MHz": 0.152}, "H2": {"Vzz_1e21_V_per_m2": 2.74, "asymmetry": 0.08, "isotope": "2H", "quadrupole_coupling_size_MHz": 0.189, "highest_NQR_line_MHz": 0.146}, "H3": {"Vzz_1e21_V_per_m2": 2.88, "asymmetry": 0.04, "isotope": "2H", "quadrupole_coupling_size_MHz": 0.199, "highest_NQR_line_MHz": 0.151}, "H4": {"Vzz_1e21_V_per_m2": 2.9, "asymmetry": 0.07, "isotope": "2H", "quadrupole_coupling_size_MHz": 0.2, "highest_NQR_line_MHz": 0.154}, "H5": {"Vzz_1e21_V_per_m2": 2.88, "asymmetry": 0.07, "isotope": "2H", "quadrupole_coupling_size_MHz": 0.199, "highest_NQR_line_MHz": 0.153}, "H6": {"Vzz_1e21_V_per_m2": 2.77, "asymmetry": 0.08, "isotope": "2H", "quadrupole_coupling_size_MHz": 0.191, "highest_NQR_line_MHz": 0.147}, "H7": {"Vzz_1e21_V_per_m2": 2.88, "asymmetry": 0.06, "isotope": "2H", "quadrupole_coupling_size_MHz": 0.199, "highest_NQR_line_MHz": 0.152}, "H8": {"Vzz_1e21_V_per_m2": 2.88, "asymmetry": 0.06, "isotope": "2H", "quadrupole_coupling_size_MHz": 0.199, "highest_NQR_line_MHz": 0.153}, "H9": {"Vzz_1e21_V_per_m2": 2.93, "asymmetry": 0.07, "isotope": "2H", "quadrupole_coupling_size_MHz": 0.202, "highest_NQR_line_MHz": 0.155}, "H10": {"Vzz_1e21_V_per_m2": 2.86, "asymmetry": 0.05, "isotope": "2H", "quadrupole_coupling_size_MHz": 0.197, "highest_NQR_line_MHz": 0.15}, "H11": {"Vzz_1e21_V_per_m2": 2.86, "asymmetry": 0.06, "isotope": "2H", "quadrupole_coupling_size_MHz": 0.197, "highest_NQR_line_MHz": 0.151}, "C1": {"Vzz_1e21_V_per_m2": 3.54, "asymmetry": 0.7}, "C2": {"Vzz_1e21_V_per_m2": 2.66, "asymmetry": 0.1}, "C3": {"Vzz_1e21_V_per_m2": 2.23, "asymmetry": 0.53}, "C4": {"Vzz_1e21_V_per_m2": 2.18, "asymmetry": 0.68}, "C5": {"Vzz_1e21_V_per_m2": 3.19, "asymmetry": 0.12}, "C6": {"Vzz_1e21_V_per_m2": 2.72, "asymmetry": 0.32}, "C7": {"Vzz_1e21_V_per_m2": 3.12, "asymmetry": 0.12}, "C8": {"Vzz_1e21_V_per_m2": 2.85, "asymmetry": 0.15}, "C9": {"Vzz_1e21_V_per_m2": 2.85, "asymmetry": 0.05}, "C10": {"Vzz_1e21_V_per_m2": 3.17, "asymmetry": 0.03}, "C11": {"Vzz_1e21_V_per_m2": 2.9, "asymmetry": 0.13}, "C12": {"Vzz_1e21_V_per_m2": 2.91, "asymmetry": 0.13}, "C13": {"Vzz_1e21_V_per_m2": -1.91, "asymmetry": 0.62}, "C14": {"Vzz_1e21_V_per_m2": 3.25, "asymmetry": 0.1}, "C15": {"Vzz_1e21_V_per_m2": 3.0, "asymmetry": 0.17}, "C16": {"Vzz_1e21_V_per_m2": -6.87, "asymmetry": 0.12}, "C17": {"Vzz_1e21_V_per_m2": -4.26, "asymmetry": 0.02}, "C18": {"Vzz_1e21_V_per_m2": -6.83, "asymmetry": 0.1}, "C19": {"Vzz_1e21_V_per_m2": -6.51, "asymmetry": 0.03}, "O1": {"Vzz_1e21_V_per_m2": -16.7, "asymmetry": 0.2, "Vzz_axis": "at 90° to its shortest bond (to C)", "isotope": "17O", "quadrupole_coupling_size_MHz": 10.4, "highest_NQR_line_MHz": 3.08}, "O2": {"Vzz_1e21_V_per_m2": 2.18, "asymmetry": 0.85, "Vzz_axis": "at 89° to its shortest bond (to C)", "isotope": "17O", "quadrupole_coupling_size_MHz": 1.35, "highest_NQR_line_MHz": 0.365}, "O3": {"Vzz_1e21_V_per_m2": 1.75, "asymmetry": 0.97, "Vzz_axis": "at 89° to its shortest bond (to C)", "isotope": "17O", "quadrupole_coupling_size_MHz": 1.09, "highest_NQR_line_MHz": 0.289}, "O4": {"Vzz_1e21_V_per_m2": -1.09, "asymmetry": 0.99, "isotope": "17O", "quadrupole_coupling_size_MHz": 0.674, "highest_NQR_line_MHz": 0.179}, "F1": {"Vzz_1e21_V_per_m2": 27.0, "asymmetry": 0.07}, "F2": {"Vzz_1e21_V_per_m2": 27.2, "asymmetry": 0.07}, "F3": {"Vzz_1e21_V_per_m2": 27.2, "asymmetry": 0.06}}}, "ground_state": {"method": "r²SCAN+rVV10", "program": "dft", "energy_above_hull_meV_per_atom": 298, "magnetic_order": "none"}, "notes_on_the_results": {"notes": ["By Löwdin's projections, O1's p orbital along the axis of Vzz holds 1.85 electrons, and the two across it 1.47 each on average; O2's p orbital along the axis of Vzz holds 1.46 electrons, and the two across it 1.54 each on average; O3's p orbital along the axis of Vzz holds 1.47 electrons, and the two across it 1.54 each on average. These counts move charge from anions to cations, so they compare only between sites with like neighbours, and to about 0.03 electron. In our tests such counts followed large changes of a gradient, but not always those of about 10%.", "Where the asymmetry is near 1, Vzz's sign and axis say little.", "The remaining notes are on the crystal's structure and ground state.", "Its volume ends 5% smaller than in the measured structure from which it began. The calculation leaves out thermal and zero-point expansion."]}, "run_times": {"this_property": ["r²SCAN+rVV10 single point with electric field gradients (76 atoms, 60 k-points): 81 s on 16 vCPUs (Intel Xeon).", "r²SCAN+rVV10 single point (76 atoms, 60 k-points): 2.3 min on 16 vCPUs (Intel Xeon).", "Together these used 58 vCPU-minutes."]}}